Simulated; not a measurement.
{"material": "P4/mmm TiAlN₂(001) [rock salt (100)] on Fm-3m GdSb(100)", "family": "joints between two conductors", "design": {"substrate": "GdSb", "film": "TiAlN2", "fit": 1}, "method": "One abrupt interface between two stoichiometric slabs in vacuum, at 0 K, with the film strained to the substrate. Indices are on the axes of each space group's standard setting. Each crystal was relaxed beforehand in r²SCAN+rVV10 in VASP. The learned potential PET-MAD ranked its faces and endings, and with D3 chose the arrangement, and but for magnetic metals and some other magnets set the film's thinning and inner displacements and each slab's far face, which DFT holds as they are. r²SCAN+rVV10 in our DFT code (PAW, 480 eV, dipole correction) relaxed up to 6 Å on each side of the interface, and the same atoms of each slab alone, for up to three pairs of endings. The values are those of the pair with the highest work of separation less the cost of its two cuts, which is the potential's less what the bare slabs gain in DFT.", "check_against_measurements": {"summary": "The works were compared with published values for 30 pairs. The 6 pairs of solid elements, whose values rest on estimated surface energies, were 0.27 J/m² off (root mean square), but the 24 of a metal on a carbide, nitride or boride, mostly measured as liquid drops and then raised by 28% (the median by which the solid metals' calculated surface energies exceed their liquids' measured surface tensions), were 1.3 J/m² too high on average, and their differences hardly beat predicting none (1.15 against 1.26 J/m²). The work functions of 41 faces, nearly all of elements, were 0.31 eV off, and 0.11 eV too low on average. Works between other compounds, and the distance, are unchecked. About a fifth of the library was added after this comparison: most of its magnets, ordered alloys and semimetals, every crystal of over 24 atoms, and those with Pr, Nd or a noble gas.", "properties": {"work of separation": {"bar": "missed, with an error in a change of 1.18 J/m², against a bar of 0.45 and 1.44 for predicting no change", "least_change_taken_as_resolved": "1.45 J/m²"}, "contact potential": {"bar": "missed, with an error in a change of 0.41 eV, against a bar of 0.30 and 0.82 for predicting no change", "least_change_taken_as_resolved": "0.45 eV"}}}, "known_limit": "Where our DFT code holds a lanthanide's 4f shell in the core, it uses pslibrary's PAW files with an added f projector. That projector was set by agreement with VASP, so a repeat in VASP isn't wholly independent.", "warnings": ["Under this face, TiAlN₂'s ordered cell has planes with unlike shares of Al and Ti, where a random alloy's are alike. So its bare levels and the values belong to this ordering and ending, and needn't be the alloy's.", "The 4f electrons of Gd are held in the core, as for a trivalent atom, by pslibrary's PAW files with an added f projector that was set by agreement with VASP.", "TiAlN₂ is a small ordered cell, which stands for a crystal whose mixed atoms are usually disordered.", "Nothing tests how far the two crystals would react in time, or whether this interface could be grown. Other faces, endings or oxygen contents can give very different values."], "caution": "Some of these results are doubtful; see the notes after them.", "substrate": {"formula": "GdSb", "space_group": "Fm-3m", "lattice_lengths_A": [6.228, 6.228, 6.228], "face": "(100)", "cells_in_the_ending": 1, "outer_planes_before_relaxing": "GdSb, GdSb at 3.1 Å", "on_the_relaxed_bare_face": "each element's outermost atom lies at a depth of 0.0 Å for Sb and 0.2 Å for Gd", "bare_work_function_eV": 4.1}, "film": {"formula": "TiAlN2", "space_group": "P4/mmm", "lattice_lengths_A": [2.923, 2.923, 4.207], "face": "(001)", "cells_in_the_ending": 1, "outer_planes_before_relaxing": "TiN, AlN at 2.1 Å", "on_the_relaxed_bare_face": "each element's outermost atom lies at a depth of 0.0 Å for N, 0.0 Å for Ti and 2.1 Å for Al", "note": "The lattice lengths are the unstrained crystal's, and the bare levels the strained film's.", "bare_work_function_eV": 1.67}, "fit": "9 cells of TiAlN₂(001) on 4 of GdSb(100), with [010] along [011], in 77.6 Å² and 140 atoms; the film is strained by +0.4% and +0.4% in the plane and +0.0% along its normal", "values": {"work_of_separation_J_per_m2": 1.3, "shortest_distance_across_A": 2.79, "contact_potential_eV": -2.43}, "standard_errors": {}, "definitions": {"work_of_separation_J_per_m2": "The energy to part the interface into two relaxed slabs, with the film still strained.", "shortest_distance_across_A": "The shortest distance between an atom of the substrate and one of the film.", "contact_potential_eV": "The film's work function less the substrate's, on the bare faces that join."}, "search": ["the learned potential PET-MAD, with D3's dispersion, relaxed 32 placings of 2 pairs of endings, and has a work of separation of 1.12 J/m² for this one", "GdSb ends, before relaxing and in one cell of its face, in GdSb, GdSb at 3.1 Å", "TiAlN₂ ends, before relaxing and in one cell of its face, in TiN, AlN at 2.1 Å", "TiAlN₂'s indices are on its ordered cell's axes, and its (001) is the (100) face of its parent rock salt", "the potential has no spin, and was given Y in place of Gd"], "other_endings": ["in the same DFT with TiAlN₂ ending in AlN, TiN at 2.1 Å, which ranks 0.47 J/m² behind: contact potential −1.49 eV and work of separation 0.85 J/m², with a bare work function of 2.61 eV for TiAlN₂ and Al–Sb nearest across (its joined cell's furthest atom, of Al, moved 0.28 Å)"], "bonding": "shortest distance across 2.79 Å (Ti–Sb, the film's atom first); contacts within 1.17 times their covalent radii and 0.7 Å of both atoms' shortest: Ti–Sb 11.6 per nm² at 2.79–3.39 Å, N–Gd 5.2 per nm² at 3.02–3.04 Å, Ti–Gd 15.5 per nm² at 3.30–3.69 Å", "structure": {"cell_A": [[8.808, 0.0, 0.0], [0.0, 8.808, 0.0], [0.0, 0.0, 35.84]], "symbols": "Gd Sb Gd Sb Gd Sb Gd Sb Gd Sb Gd Sb Gd Sb Gd Sb Gd Sb Gd Sb Gd Sb Gd Sb Gd Sb Gd Sb Gd Sb Gd Sb Al N Ti N Al N Ti N Al N Ti N Al N Ti N Al N Ti N Al N Ti N Al N Ti N Al N Ti N Al N Ti N Al N Ti N Al N Ti N Al N Ti N Al N Ti N Al N Ti N Al N Ti N Al N Ti N Al N Ti N Al N Ti N Al N Ti N Al N Ti N Al N Ti N Al N Ti N Al N Ti N Al N Ti N Al N Ti N Al N Ti N Al N Ti N", "substrate_atoms": 32, "positions_from_the_learned_potential_A": [[2.2, 2.21, 6.78], [8.81, 0.01, 6.53], [0.0, 0.01, 9.68], [2.2, 2.21, 9.76], [2.22, 2.2, 12.87], [0.02, 0.01, 12.76], [8.77, 8.76, 15.73], [2.23, 2.19, 16.13], [2.2, 6.61, 6.78], [8.81, 4.41, 6.53], [0.0, 4.41, 9.68], [2.2, 6.61, 9.76], [2.22, 6.6, 12.84], [0.02, 4.39, 12.76], [8.78, 4.44, 15.73], [2.2, 6.6, 16.0], [6.6, 2.21, 6.78], [4.4, 0.01, 6.53], [4.41, 0.01, 9.68], [6.61, 2.21, 9.76], [6.61, 2.2, 12.84], [4.41, 0.0, 12.77], [4.48, 8.73, 15.75], [6.61, 2.2, 16.0], [6.6, 6.61, 6.78], [4.4, 4.41, 6.53], [4.41, 4.41, 9.68], [6.61, 6.61, 9.76], [6.62, 6.6, 12.76], [4.41, 4.4, 12.77], [4.48, 4.47, 15.75], [6.64, 6.6, 15.76], [5.12, 8.07, 29.22], [6.58, 6.6, 29.31], [6.58, 6.6, 27.16], [5.12, 8.07, 27.15], [5.12, 8.07, 25.08], [6.58, 6.6, 25.08], [6.58, 6.6, 23.0], [5.12, 8.07, 23.02], [5.13, 8.05, 20.87], [6.58, 6.6, 20.87], [6.58, 6.6, 18.67], [5.09, 8.1, 18.81], [8.05, 8.07, 29.22], [0.71, 6.6, 29.31], [0.71, 6.6, 27.16], [8.05, 8.07, 27.15], [8.05, 8.07, 25.08], [0.71, 6.6, 25.08], [0.7, 6.6, 23.0], [8.04, 8.06, 23.02], [8.03, 8.05, 20.87], [0.68, 6.6, 20.92], [0.75, 6.6, 18.79], [8.07, 8.09, 18.83], [2.18, 8.07, 29.22], [3.64, 6.6, 29.31], [3.65, 6.6, 27.16], [2.18, 8.07, 27.15], [2.18, 8.07, 25.08], [3.65, 6.6, 25.08], [3.66, 6.6, 23.0], [2.18, 8.06, 23.01], [2.18, 8.05, 20.95], [3.67, 6.6, 20.91], [3.6, 6.6, 18.78], [2.17, 8.1, 19.01], [5.12, 5.14, 29.22], [6.58, 3.67, 29.31], [6.58, 3.67, 27.16], [5.12, 5.13, 27.15], [5.12, 5.13, 25.08], [6.58, 3.67, 25.08], [6.58, 3.68, 23.0], [5.12, 5.14, 23.02], [5.13, 5.16, 20.87], [6.58, 3.69, 20.91], [6.58, 3.63, 18.78], [5.09, 5.11, 18.82], [8.05, 5.14, 29.22], [0.71, 3.67, 29.31], [0.71, 3.67, 27.16], [8.05, 5.13, 27.15], [8.05, 5.13, 25.08], [0.71, 3.67, 25.08], [0.7, 3.68, 23.01], [8.04, 5.14, 23.02], [8.03, 5.16, 20.88], [0.69, 3.69, 20.97], [0.73, 3.64, 18.97], [8.07, 5.12, 18.83], [2.18, 5.14, 29.22], [3.64, 3.67, 29.31], [3.65, 3.67, 27.16], [2.18, 5.13, 27.15], [2.18, 5.13, 25.08], [3.65, 3.67, 25.08], [3.66, 3.68, 23.01], [2.18, 5.14, 23.01], [2.18, 5.16, 20.95], [3.67, 3.69, 20.96], [3.62, 3.64, 18.95], [2.18, 5.11, 19.01], [5.12, 2.2, 29.22], [6.58, 0.73, 29.31], [6.58, 0.73, 27.16], [5.12, 2.2, 27.15], [5.12, 2.2, 25.08], [6.58, 0.73, 25.08], [6.58, 0.72, 23.0], [5.12, 2.2, 23.01], [5.14, 2.2, 20.95], [6.58, 0.71, 20.91], [6.58, 0.78, 18.78], [5.09, 2.2, 19.01], [8.05, 2.2, 29.22], [0.71, 0.73, 29.31], [0.71, 0.73, 27.16], [8.05, 2.2, 27.15], [8.05, 2.2, 25.08], [0.71, 0.73, 25.08], [0.7, 0.72, 23.01], [8.04, 2.2, 23.01], [8.02, 2.2, 20.95], [0.69, 0.71, 20.97], [0.74, 0.76, 18.97], [8.08, 2.2, 19.01], [2.18, 2.2, 29.22], [3.64, 0.73, 29.31], [3.65, 0.73, 27.16], [2.18, 2.2, 27.15], [2.18, 2.2, 25.08], [3.65, 0.73, 25.08], [3.66, 0.72, 23.01], [2.18, 2.2, 23.02], [2.18, 2.2, 21.02], [3.67, 0.71, 20.96], [3.62, 0.76, 18.95], [2.17, 2.2, 19.12]], "relaxed_positions_A": [[2.2, 2.21, 6.78], [8.81, 0.01, 6.53], [0.0, 0.01, 9.68], [2.2, 2.21, 9.76], [2.2, 2.21, 12.85], [0.01, 0.02, 12.82], [8.72, 8.73, 15.85], [2.2, 2.21, 16.23], [2.2, 6.61, 6.78], [8.81, 4.41, 6.53], [0.0, 4.41, 9.68], [2.2, 6.61, 9.76], [2.2, 6.61, 12.84], [0.01, 4.4, 12.82], [8.72, 4.49, 15.85], [2.2, 6.61, 16.08], [6.6, 2.21, 6.78], [4.4, 0.01, 6.53], [4.41, 0.01, 9.68], [6.61, 2.21, 9.76], [6.6, 2.21, 12.84], [4.39, 0.01, 12.82], [4.47, 8.73, 15.85], [6.6, 2.2, 16.08], [6.6, 6.61, 6.78], [4.4, 4.41, 6.53], [4.41, 4.41, 9.68], [6.61, 6.61, 9.76], [6.61, 6.61, 12.77], [4.39, 4.4, 12.82], [4.48, 4.48, 15.86], [6.6, 6.61, 15.77], [5.12, 8.07, 29.26], [6.58, 6.6, 29.35], [6.59, 6.6, 27.2], [5.12, 8.07, 27.19], [5.12, 8.07, 25.12], [6.59, 6.6, 25.12], [6.59, 6.6, 23.02], [5.13, 8.06, 23.05], [5.14, 8.05, 20.85], [6.59, 6.6, 20.87], [6.59, 6.6, 18.56], [5.09, 8.1, 18.75], [8.05, 8.07, 29.26], [0.71, 6.6, 29.35], [0.71, 6.6, 27.2], [8.05, 8.07, 27.19], [8.05, 8.07, 25.12], [0.72, 6.6, 25.12], [0.7, 6.6, 23.02], [8.05, 8.06, 23.05], [8.03, 8.05, 20.85], [0.68, 6.6, 20.92], [0.76, 6.6, 18.73], [8.08, 8.1, 18.75], [2.18, 8.07, 29.26], [3.65, 6.6, 29.35], [3.65, 6.6, 27.2], [2.18, 8.07, 27.19], [2.18, 8.07, 25.12], [3.65, 6.6, 25.12], [3.67, 6.6, 23.02], [2.18, 8.07, 23.04], [2.18, 8.04, 20.95], [3.69, 6.6, 20.92], [3.61, 6.6, 18.72], [2.18, 8.1, 19.01], [5.12, 5.14, 29.26], [6.58, 3.67, 29.35], [6.59, 3.67, 27.2], [5.12, 5.14, 27.19], [5.12, 5.14, 25.12], [6.59, 3.67, 25.12], [6.59, 3.68, 23.02], [5.13, 5.15, 23.05], [5.14, 5.16, 20.85], [6.59, 3.71, 20.92], [6.59, 3.62, 18.73], [5.09, 5.11, 18.74], [8.05, 5.14, 29.26], [0.71, 3.67, 29.35], [0.71, 3.67, 27.2], [8.05, 5.14, 27.19], [8.05, 5.14, 25.12], [0.72, 3.67, 25.12], [0.7, 3.69, 23.03], [8.05, 5.14, 23.05], [8.03, 5.16, 20.85], [0.69, 3.7, 20.98], [0.75, 3.63, 18.93], [8.08, 5.11, 18.75], [2.18, 5.14, 29.26], [3.65, 3.67, 29.35], [3.65, 3.67, 27.2], [2.18, 5.14, 27.19], [2.18, 5.14, 25.12], [3.65, 3.67, 25.12], [3.67, 3.69, 23.03], [2.18, 5.14, 23.04], [2.18, 5.16, 20.95], [3.68, 3.7, 20.98], [3.62, 3.64, 18.92], [2.18, 5.11, 19.01], [5.12, 2.2, 29.26], [6.58, 0.73, 29.35], [6.59, 0.73, 27.2], [5.12, 2.2, 27.19], [5.12, 2.2, 25.12], [6.59, 0.73, 25.12], [6.59, 0.72, 23.02], [5.12, 2.2, 23.04], [5.15, 2.2, 20.95], [6.59, 0.69, 20.92], [6.59, 0.78, 18.73], [5.1, 2.2, 19.01], [8.05, 2.2, 29.26], [0.71, 0.73, 29.35], [0.71, 0.73, 27.2], [8.05, 2.2, 27.19], [8.05, 2.2, 25.12], [0.72, 0.73, 25.12], [0.7, 0.71, 23.03], [8.05, 2.2, 23.04], [8.03, 2.2, 20.95], [0.69, 0.7, 20.98], [0.75, 0.77, 18.93], [8.08, 2.2, 19.01], [2.18, 2.2, 29.26], [3.65, 0.73, 29.35], [3.65, 0.73, 27.2], [2.18, 2.2, 27.19], [2.18, 2.2, 25.12], [3.65, 0.73, 25.12], [3.67, 0.71, 23.03], [2.18, 2.2, 23.04], [2.18, 2.2, 21.04], [3.68, 0.7, 20.98], [3.62, 0.76, 18.92], [2.18, 2.2, 19.14]], "largest_force_eV_per_A": 0.066}, "notes_on_the_results": {"warnings": ["GdSb has few states at its Fermi level, which its faces, strain or doping can therefore move, and it's calculated without spin–orbit coupling."]}, "run_times": ["structure search with the learned potential PET-MAD and D3 (140 atoms): 140 s on 16 vCPUs (Intel Xeon).", "r²SCAN+rVV10 relaxation of a slab in our DFT code, 3 runs (32 to 140 atoms): 63 to 1,901 s each on 16 vCPUs (Intel Xeon).", "r²SCAN+rVV10 single point of a slab in our DFT code, 2 runs (140 atoms): 1,047 to 2,642 s each on 60 vCPUs (AMD EPYC, Intel Xeon).", "r²SCAN+rVV10 single point of a slab in our DFT code (32 atoms): 373 s on 16 vCPUs (Intel Xeon).", "r²SCAN+rVV10 relaxation of a slab in our DFT code, 2 runs (108 atoms): 77 to 96 s each on 16 vCPUs (Intel Xeon).", "r²SCAN+rVV10 single point of a slab in our DFT code, 2 runs (108 atoms): 277 to 503 s each on 16 vCPUs (Intel Xeon)."]}